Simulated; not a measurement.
{"formula": "ZnS", "space_group": "P6_3mc", "property": "core-level shift in X-ray photoemission", "of": {"line": "Zn 2p", "reference": "zinc, in space group 194"}, "method": {"name": "r²SCAN without spin–orbit coupling, with a core electron taken out of one atom in a supercell of 144 atoms, and the valence electrons relaxed (ΔSCF). Our own script subtracts the reference crystal's result", "program": "VASP 6.6.1, with our DFT code and pydefect 0.10.1 for a charged supercell's images", "known_error": "In our tests on 31 lines of mostly covalent crystals with a gap and no oxygen or halogen, it missed the measured shifts by 0.3 eV on average, usually too high, and by about 0.9 in diamond, AlN and ZnS, while in ionic oxides most shifts were about 1 eV too high."}, "notes": ["The hole leaves the supercell charged. The screening part includes a correction of +0.18 eV for its periodic images, with the electrons' permittivity of 5.4 that our DFT code gives in r²SCAN.", "Counted from the valence band's top, as the known error's measurements of such crystals are too, a shift tells as much of that top as of the atom's charge. Counted from the Fermi level, as most spectra are, the line would lie higher by up to that top's real distance from the conduction band. The top is r²SCAN's, whose error differs between kinds of state, so a small shift between two crystals with unlike tops may be the functional's.", "The sites of Zn are numbered as the structure lists them, and a value without a site is the mean over its atoms.", "A positive shift is a higher binding energy than the reference's. The initial-state part is from the level's depth in the ground state, and the screening part is positive where the hole is screened less well than in the reference. Satellites, vibrations and surfaces are left out.", "The level's depth is from the crystal's own cell, and the screening part from two runs of the supercell with the same settings, with the hole and without. There the hole's atom is a species of its own, and the others may have softer PAW files.", "The reference was calculated at its measured structure.", "The remaining notes are on the crystal's structure and ground state.", "The gap in r²SCAN is typically 20 to 30% too narrow, by our tests."], "structure": {"cell": {"a": 3.81, "c": 24.913}, "sites": [["Zn", "2a", 0, 0, 0], ["Zn", "2b", "1/3", "2/3", 0.1249], ["Zn", "2b", "1/3", "2/3", 0.3751], ["Zn", "2b", "1/3", "2/3", 0.75], ["S", "2a", 0, 0, 0.0937], ["S", "2b", "1/3", "2/3", 0.2186], ["S", "2b", "1/3", "2/3", 0.4688], ["S", "2b", "1/3", "2/3", 0.8438]], "relaxed_in": "r²SCAN", "starting_structure": "a measured one from the Crystallography Open Database"}, "values": {"binding_energy_from_the_valence_band_top_eV": 1020.97, "binding_energy_shift_eV": -0.83, "initial_state_part_eV": -2.09, "screening_part_eV": 1.26, "binding_energy_from_the_valence_band_top_by_site_eV": {"Zn1": 1020.98, "Zn2": 1020.97, "Zn3": 1020.96, "Zn4": 1020.97}, "binding_energy_shift_by_site_eV": {"Zn1": -0.82, "Zn2": -0.83, "Zn3": -0.84, "Zn4": -0.83}, "initial_state_part_by_site_eV": {"Zn1": -2.09, "Zn2": -2.08, "Zn3": -2.1, "Zn4": -2.09}, "screening_part_by_site_eV": {"Zn1": 1.26, "Zn2": 1.25, "Zn3": 1.26, "Zn4": 1.26}, "counted_from": "the valence band's top", "reference_counted_from": "the Fermi level"}, "ground_state": {"method": "r²SCAN", "program": "our DFT code", "energy_above_hull_meV_per_atom": 0, "magnetic_order": "none"}, "run_times": {"this_property": ["Our DFT code, r²SCAN DFPT permittivity and Born charges with their ground state (16 atoms, 128 k-points, further k-points of its own for the field's response): 30 s on 16 vCPUs (AMD EPYC).", "pydefect, image-charge correction: 2 s on 4 vCPUs (Intel Xeon).", "Its runs, timed or not, include those on its reference."]}}